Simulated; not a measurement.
{"formula": "Ga2SbAs", "space_group": "I-42d", "property": "point defect", "of": {"defect": "As vacancy"}, "method": {"name": "HSE06 supercell at one k-point, with the atoms held where r²SCAN+rVV10 left them after a search in PBEsol, and corrected for its size", "program": "VASP 6.6.1, with our DFT code for the band gap and the permittivities, our DFT code for the step to the valence-band top, and pydefect 0.10.1 for the correction", "known_error": "Seven anion vacancies' levels were 0.5 eV from measured ones on average. Any check of this hybrid's levels against measurement, here or in the notes, used r²SCAN's step from the supercell's highest filled level to the valence-band top. None was repeated with the hybrid's own step, which is used here. That step is calculated in our DFT code, and is taken to be the same in VASP."}, "notes": ["Charges from +3 to −3 were calculated, in a supercell of 48 atoms whose images lie 11.0 Å apart. There, at one mean-value k-point, away from Γ, VASP relaxed 18 defect structures with PBEsol, and then, with r²SCAN+rVV10, the best at each charge that the defect held. A relaxation stops, often at its first step in the second functional, once it is predicted to gain under 4 meV more in the first or 8 meV in the second, and that gain is counted. One that runs out of steps may have up to 50 meV left. The size correction (after Kumagai and Oba) uses a static permittivity of 15.0 to 15.2 by axis.", "The remaining notes are on the crystal's structure and ground state.", "Without spin–orbit coupling, a narrow gap in r²SCAN+rVV10 of a compound of Sb, Te, Hg or Tl can be too wide as well as too narrow.", "With spin–orbit coupling a gap in r²SCAN+rVV10 is usually too narrow, so it needn't be nearer the real one than the gap without."], "values": {"host_band_gap_eV": 1.07, "stable_charges": [1, -1], "transition_levels": [{"charges": "+1/-1", "above_valence_band_eV": 0.41, "below_conduction_band_eV": 0.66}]}, "structure": {"cell": {"a": 5.88, "c": 11.717}, "sites": [["Ga", "8d", 0.2749, 0.25, 0.125], ["Sb", "4a", 0, 0, 0], ["As", "4b", 0, 0, 0.5]], "relaxed_in": "r²SCAN+rVV10", "starting_structure": "a calculated one from the Alexandria database"}, "ground_state": {"method": "r²SCAN+rVV10", "program": "our DFT code", "energy_above_hull_meV_per_atom": 17, "magnetic_order": "none"}, "notes_on_the_results": {"notes": ["VASP then ran HSE06 on five of the defect's structures and on the perfect cell, with the atoms held. Those are the states that were stable in r²SCAN or might become so, and the hybrid hasn't tested any other charge. The valence-band top is the perfect cell's highest level, moved by HSE06's own step from its k-point to the true top, and the gap of 1.1 eV is HSE06's by our DFT code. These values leave out spin–orbit coupling, which narrows the ground state's gap by 0.15 eV. The step from the perfect cell's highest filled level to the valence-band top is 0.28 eV, by two HSE06 runs in our DFT code on r²SCAN+rVV10's structures: the perfect supercell at its one k-point, and the crystal's own cell on a k-mesh. Having only one k-point shifts that level, usually downwards through the exact exchange, and counting the step from it cancels that error.", "As the Fermi level rises through the gap, the defect's charge goes from +1 to −1. (+1/−1) lies 0.41 eV above the valence-band top and 0.66 eV below the conduction-band bottom. It takes more than one electron at once (negative U), and there the charge 0 lies 0.21 eV higher.", "Counting from the valence-band top, the study from r²SCAN+rVV10's energies, in the same gap, has (+1/−1) at 0.26 eV.", "At a charge of +1, its 4 nearest Ga (at first 2.46 Å away) move by up to 0.4 Å outwards and 0.5 Å inwards. At a charge of −1, its 4 nearest Ga (at first 2.46 Å away) move about 0.35 Å inwards."]}, "run_times": {"this_property": ["Our DFT code, r²SCAN single point, 2 runs (8 atoms): 12 s (200 k-points) and 13 s (75 k-points) on 4 vCPUs.", "Our DFT code, r²SCAN single point with band energies, 3 runs (8 atoms): from 8 s (5×5×5 k-mesh, bands at 4 k-points) to 15 s (147 k-points, bands at 3 k-points) on 4 vCPUs (Intel Xeon), summing to 37 s.", "Our DFT code, HSE06 single point with band energies (8 atoms, 75 k-points, bands at 2 k-points): 61 s on 16 vCPUs (AMD EPYC).", "Our DFT code, r²SCAN DFPT Γ-point phonons, permittivity and Born charges with their ground state (8 atoms, 200 k-points, further k-points of its own for the field's response): 78 s on 16 vCPUs (AMD EPYC).", "pydefect, finite-size charge corrections, 23 runs: 2 to 3 s each on 4 vCPUs (AMD EPYC), summing to 65 s.", "Our DFT code, HSE06 single point of the perfect supercell for the step to the valence-band top (48 atoms, 1 k-point): 79 s on 16 vCPUs (Intel Xeon).", "Our DFT code, HSE06 single point with band edges for the step to the valence-band top (8 atoms, 125 k-points): 50 s on 16 vCPUs (Intel Xeon).", "Its runs, timed or not, include those on the perfect crystal, and the semilocal search for the defect's structures."]}}